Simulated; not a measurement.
{"formula": "Eu2B5O9(OH)·H2O", "space_group": "P1", "property": "orbital make-up of the electronic states", "method": {"name": "r²SCAN, with Löwdin's projections of the states", "program": "our DFT code", "known_error": "In our tests on 61 crystals, our DFT code and VASP agreed within 0.05 eV on a centre and 1 point on a share nine times in ten, but another choice of orbitals often changes a share by 10 to 60% of itself, and typically moves a centre by 0.1 eV, or by 0.3 for an early metal's d and 0.7 for a metal's p."}, "notes": ["Our DFT code projects the states on free atoms' orbitals, made orthogonal by Löwdin's method, and our own script averages over energy, so counts and shares are approximate.", "A shell's centre is the mean energy of the middle 80% of its filled states, over all its element's atoms, and its marks are the means around their 10% and 90% points. Its count includes its share of the bonds, so a formally empty shell has one too.", "Energies are from the valence-band top, and states are counted down to −12 eV. A shell may have gaps between its marks, so its centre is a mean and needn't be a level. Weight in a distant band can pull a mark far out, and the centre too.", "The shares of the highest filled and the lowest empty state are means over any states that are degenerate with them. Those within 0.3 eV can differ, since a flatter band nearby can outweigh that state.", "The d shell of Eu is wide enough to take in part of the neighbours' states, so its weight in the filled states can be too high.", "These states are calculated without spin–orbit coupling, which would split Eu 4f.", "The remaining notes are on the crystal's structure and ground state.", "r²SCAN can make the volume of a compound of divalent Eu 5% too small.", "r²SCAN puts europium's filled 4f states too high, so the real gap may be much wider than r²SCAN's.", "r²SCAN can choose the wrong magnetic order, or give one to a crystal that really has none."], "caution": "Some of these results are doubtful; see the notes after them.", "values": {"filled_shells": {"Eu 5d": {"electrons_per_atom": 0.7, "centre_eV": -7.11, "lower_mark_eV": -10.1, "upper_mark_eV": -5.3}, "Eu 4f": {"electrons_per_atom": 7.0, "centre_eV": -0.09, "lower_mark_eV": -0.2, "upper_mark_eV": 0.0}, "H 1s": {"electrons_per_atom": 0.3, "centre_eV": -10.63, "lower_mark_eV": -11.9, "upper_mark_eV": -8.2}, "B 2p": {"electrons_per_atom": 0.9, "centre_eV": -9.83, "lower_mark_eV": -11.6, "upper_mark_eV": -7.2}, "O 2p": {"electrons_per_atom": 4.5, "centre_eV": -7.51, "lower_mark_eV": -10.9, "upper_mark_eV": -5.5}}, "shares_within_0.3_eV_of_the_valence_band_top_percent": {"Eu 4f": 99}, "shares_within_0.3_eV_of_the_conduction_band_bottom_percent": {"H 1s": 11, "Eu 5d": 10, "O 2p": 4, "Eu 4f": 2, "B 2p": 1, "the rest": 72}, "shares_of_the_highest_filled_state_percent": {"Eu 4f": 98, "O 2p": 1}, "shares_of_the_lowest_empty_state_percent": {"H 1s": 10, "Eu 5d": 9, "Eu 4f": 4, "O 2p": 3, "B 2p": 1, "the rest": 74}, "other_spins_edge_below_the_valence_band_top_eV": 5.18, "other_spins_edge_above_the_conduction_band_bottom_eV": 0.18, "top_and_bottom_have_opposite_spins": false}, "structure": {"cell": {"a": 6.382, "b": 6.495, "c": 6.518, "alpha": 76.21, "beta": 60.87, "gamma": 61.37}, "sites": [["Eu", "1a", 0, 0, 0], ["Eu", "1a", 0.1779, 0.3902, 0.4174], ["H", "1a", 0.0551, 0.9184, 0.482], ["H", "1a", 0.3679, 0.8808, 0.5023], ["H", "1a", 0.7849, 0.9036, 0.5413], ["B", "1a", 0.3381, 0.3454, 0.9241], ["B", "1a", 0.5766, 0.4388, 0.5127], ["B", "1a", 0.5856, 0.5852, 0.8292], ["B", "1a", 0.5914, 0.9035, 0.9786], ["B", "1a", 0.8282, 0.4929, 0.0716], ["O", "1a", 0.0825, 0.3414, 0.0751], ["O", "1a", 0.1851, 0.996, 0.5615], ["O", "1a", 0.3483, 0.5463, 0.9753], ["O", "1a", 0.4113, 0.3394, 0.6737], ["O", "1a", 0.5031, 0.8384, 0.8621], ["O", "1a", 0.5341, 0.1324, 0.9942], ["O", "1a", 0.6295, 0.4256, 0.2851], ["O", "1a", 0.6716, 0.5498, 0.5765], ["O", "1a", 0.7572, 0.744, 0.0756], ["O", "1a", 0.8202, 0.4409, 0.87], ["O", "1a", 0.9676, 0.8568, 0.4243]], "relaxed_in": "r²SCAN", "starting_structure": "a guess, made by putting other elements into another crystal's structure, and relaxing or resizing it with learned potentials"}, "ground_state": {"method": "r²SCAN", "program": "our DFT code", "energy_above_hull_meV_per_atom": 7, "magnetic_order": "ferromagnetic", "kind_of_order_is_decided_in_this_method": false}, "notes_on_the_results": {"notes": ["What a shell has below the lowest energy that is counted, as in the 2s bands of N, O and F, is left out, so its count can be short. That limit may run through a band here, so the marks and centres of H 1s, B 2p and O 2p may depend on it.", "The rest of the states lies in shells that aren't named, such as most elements' outer s, or in no orbital, as between the atoms. At the conduction-band bottom it is so large that the named shells are a poor description. Most metals' empty p shells aren't projected on, so their neighbours' counts and shares take in part of that weight.", "The remaining notes are on the crystal's structure and ground state.", "Going by its formulas, the lowest mixture of competing phases holds more trivalent Eu than the crystal does. r²SCAN binds that ion too weakly, and so puts the crystal too low against that mixture.", "The magnetic order is undecided, since the lowest states are too close to rank with confidence.", "The gap depends on the order: in r²SCAN and on the same k-points, another state, with opposed spins and no net moment, has a gap that is 0.09 eV wider."]}, "run_times": {"this_property": ["Our DFT code, r²SCAN single point with density of states (21 atoms, 150 k-points, 1,100-point k-mesh for the density of states, spin-polarised): 6.9 min on 16 vCPUs (Intel Xeon)."]}}